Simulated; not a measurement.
{"formula": "AgPdBr5", "space_group": "C2/c", "property": "magnetic ground state among collinear orders", "method": {"name": "r²SCAN+rVV10", "program": "dft", "known_error": "On oxides and halides that come out as metals without a U in our tests, it told rightly whether a magnet has a net moment or is an antiferromagnet in 25 of 44, and gave moments to 32 of 38 that have no magnetic order. Its competing phases and elements may have used any of our builds. Put on one zero, their energies agreed within 0.13 meV per atom in nine of ten, but about one magnetic run in fifty ended in another state."}, "notes": ["The moments are spins alone, and a site's is that within a sphere whose radius is about 0.4 of its atom's shortest bond.", "A label such as Br1 counts that element's sites, in the structure's order.", "Without a U, r²SCAN+rVV10 can turn an insulating oxide or halide with moments into a metal.", "r²SCAN+rVV10 can give a metal moments that are too large, or that the real one lacks, and can choose the wrong order."], "caution": "Some of these results are doubtful; see the notes after them.", "values": {"magnetic_order": "antiferromagnetic", "kind_of_order_is_decided_in_this_method": true, "net_moment_μB_per_formula_unit": 0.0, "site_moments_μB": {"Ag": [0.18, -0.18], "Br1": [0.08, -0.08], "Br3": [0.09, -0.09]}, "list_of_orders": [{"order": "the ground state's order (spins opposed in all of the Ag–Ag pairs at 5.06 Å and all at 6.31 Å)", "energy_meV_per_magnetic_atom": -14.5}, {"order": "spins opposed in none of the Ag–Ag pairs at 5.06 Å and all at 6.31 Å", "energy_meV_per_magnetic_atom": -12.7}, {"order": "spins opposed in none of the Ag–Ag pairs at 5.06 Å and half at 6.31 Å", "energy_meV_per_magnetic_atom": -5.0}, {"order": "no moments", "energy_meV_per_magnetic_atom": 0}]}, "structure": {"cell": {"a": 9.873, "b": 8.382, "c": 9.932, "beta": 113.58}, "sites": [["Ag", "4e", 0, 0.0573, 0.25], ["Pd", "4c", 0.25, 0.25, 0], ["Br", "4e", 0, 0.7382, 0.25], ["Br", "8f", 0.1042, 0.3143, 0.1438], ["Br", "8f", 0.2054, 0.0371, 0.5127]], "relaxed_in": "r²SCAN+rVV10", "starting_structure": "a calculated one from the Alexandria database"}, "ground_state": {"method": "r²SCAN+rVV10", "program": "dft", "energy_above_hull_meV_per_atom": 42}, "notes_on_the_results": {"notes": ["By their coarse meshes of k-points, the list's energies can be several meV off.", "Spins are opposed in all of the Ag–Ag pairs at 5.06 Å and in all at 6.31 Å. The spins form alternating (001) layers, 4.6 Å apart.", "This is the lowest state found from 14 collinear starts. The list's distances and energies, per Ag, are from rougher runs with fewer k-points, on the structure relaxed from parallel spins. With the full k-points, and relaxed only where that promised a gain, this state lies 9.6 meV per Ag below the state without moments. Relaxing this order promised next to no gain, so its structure is the one to which the parallel start relaxed."]}}